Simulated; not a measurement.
{"formula": "LiTl2PaTe4", "space_group": "P2/m", "property": "band gap", "method": {"name": "HSE06, without phonons or spin–orbit coupling, but for the values that name the coupling", "program": "dft", "known_error": "In our three tests on gaps that end in an empty f level, HSE06 without spin–orbit coupling lay 0 to 1.1 eV above the measured optical gap."}, "notes": ["HSE06's band edges were sought on its k-mesh, at points where the ground state's bands lie at or near their edges, and where its own levels pointed to a narrower gap. So a place that symmetry doesn't fix is usually taken from those bands, and is only rough.", "The change that spin–orbit coupling makes to the gap is from HSE06 made self-consistent with it.", "Coordinates of k are in the reciprocal axes of the conventional cell.", "The remaining notes are on the crystal's structure and ground state.", "Few compounds of Pa have been made, so a missing competing phase is likelier than usual.", "The ground state's two gaps alone don't show whether spin–orbit coupling has inverted the bands."], "values": {"band_gap_eV": 0.94, "gap_type": "indirect", "valence_top_at": "zone-boundary point k = (0, 0, 0.5)", "conduction_bottom_at": "near k = (0.5, 0.33, −0.5)", "least_direct_gap_eV": 1.34, "least_direct_gap_at": "zone-boundary point k = (0, 0, 0.5)", "band_gap_with_spin_orbit_eV": 0.76, "least_direct_gap_with_spin_orbit_eV": 1.26}, "structure": {"cell": {"a": 7.358, "b": 4.447, "c": 8.412, "beta": 107.2}, "sites": [["Li", "1a", 0, 0, 0], ["Tl", "1f", 0, 0.5, 0.5], ["Tl", "1g", 0.5, 0, 0.5], ["Pa", "1e", 0.5, 0.5, 0], ["Te", "2m", 0.2631, 0, 0.7887], ["Te", "2n", 0.2477, 0.5, 0.2107]], "relaxed_in": "r²SCAN+rVV10", "starting_structure": "a calculated one from the Alexandria database"}, "ground_state": {"method": "r²SCAN+rVV10", "program": "dft", "energy_above_hull_meV_per_atom": 12, "band_gap_eV": 0.46, "band_gap_with_spin_orbit_eV": 0.26, "magnetic_order": "none"}, "run_times": {"this_property": ["HSE06 single point with band energies, 3 runs (8 atoms): from 66 s (16 k-points, bands at 3 k-points) to 4.7 min (72 k-points, bands at 7 k-points) on 16 vCPUs (Intel Xeon), summing to 9.0 min.", "HSE06 single point, 3 runs (8 atoms): from 51 s (16 k-points) to 1.9 min (72 k-points) on 16 vCPUs (Intel Xeon), summing to 4.0 min.", "HSE06+SOC single point with band energies, 2 runs (8 atoms, 45 k-points): 3.9 min (bands at 1 k-point) and 7.0 min (bands at 3 k-points) on 32 vCPUs (Intel Xeon).", "Together these used 9.3 vCPU-hours."]}}